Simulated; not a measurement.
{"formula": "Sr6Se5", "space_group": "C2/m", "property": "refractive index and optical absorption", "method": {"name": "r²SCAN+rVV10 by independent particles, moved to HSE06's gap, without excitons, local fields, phonons or spin–orbit coupling", "program": "dft", "known_error": "In our tests on 54 crystals with direct gaps over 1.2 eV, it missed the refractive index measured below the gap by 3% on average, while Abbe numbers were about a quarter too high, and absorption near the edge was often only half the measured."}, "notes": ["Coordinates of k are in the reciprocal axes of the conventional cell."], "caution": "The crystal's structure or ground state is in some doubt; see the notes after the results.", "structure": {"cell": {"a": 7.625, "b": 13.206, "c": 7.627, "beta": 109.5}, "sites": [["Sr", "4i", 0.252, 0, 0.7492], ["Sr", "8j", 0.2482, 0.3346, 0.7484], ["Se", "2a", 0, 0, 0], ["Se", "4g", 0, 0.3322, 0], ["Se", "4h", 0, 0.1665, 0.5]], "relaxed_in": "r²SCAN+rVV10", "starting_structure": "a guess, made by putting other elements into a known structure and scaling its cell"}, "values": {"refractive_index_at_long_wavelengths": 2.53, "electronic_permittivity": 6.42, "refractive_index_at_589_nm": 2.14, "refractive_index_at_589_nm_by_polarisation": {"at 33° from c": 1.94, "along b": 2.22, "at 14° from a": 2.29}, "birefringence_at_long_wavelengths": 0.015, "birefringence_at_589_nm": 0.352, "abbe_number": null, "onset_of_direct_absorption_at_1_per_μm_eV": 0.92, "onset_above_band_gap_eV": 0.21, "onset_of_direct_absorption_at_10_per_μm_eV": 1.61, "direct_absorption_at_589_nm_per_μm": 18, "efficiency_of_an_ideal_solar_cell_0.5_μm_thick_by_direct_absorption_percent": 20.2}, "ground_state": {"method": "r²SCAN+rVV10", "program": "dft", "energy_above_hull_meV_per_atom": 43, "magnetic_order": "none"}, "notes_on_the_results": {"notes": ["Every transition is moved up by 0.31 eV, which makes the least direct gap 0.78 eV, as in HSE06. The band gap in HSE06 is 0.71 eV, and without phonons nothing is absorbed between the two.", "The transition across r²SCAN+rVV10's least direct gap, at the zone-boundary point k = (0, 1, 0), is forbidden or nearly so: its Kane energy 2|p|²/m is under 0.01 eV. The first transition at that point whose mean Kane energy is 1 eV or more lies 1.12 eV higher.", "Some polarisation reaches 1 per μm at 0.89 eV, and at 1.02 eV all of them do, a spread of 0.13 eV. The first polarisation lies along b and the last at 51° from c, 90° apart.", "Up to 8 eV, the mean ε₂, smoothed, has peaks of 4.8 at 1.8 eV, 5.3 at 5.7 eV and 5.7 at 6.8 eV.", "Light of 589 nm lies above the direct gap, so the index there is the real part of a complex one, which we haven't tested and which can change fast with the wavelength. The mean index doesn't rise from 656 nm to 486, where it is 2.38 and 1.88, so it has no Abbe number.", "Sunlight (AM1.5G) offers 60.1 mA/cm² above the band gap of 0.71 eV, of which a film 500 nm thick on a mirror, with no reflection at its front, absorbs 51.1 by direct transitions. With only the radiative loss of a perfect absorber with that gap, a film's efficiency would be 20.2%.", "The onsets share the error of HSE06's gap. In our tests on 27 semiconductors to which it gave under 1 eV, HSE06 missed the measured gap by 0.2 eV on average.", "The remaining notes are on the crystal's structure and ground state.", "In r²SCAN+rVV10, a gap as narrow as this crystal's is often half the real one, or less."]}, "run_times": {"this_property": ["HSE06 single point with band energies (11 atoms, 36 k-points, bands at 5 k-points): 37 s on 16 vCPUs (AMD EPYC).", "r²SCAN+rVV10 single point with independent-particle optics, 2 runs (11 atoms, 96 k-points): 20 s (1 k-point for the optics, 45 empty bands) and 5.3 min (93 empty bands) on 16 vCPUs (AMD EPYC).", "Together these used 1.7 vCPU-hours."]}}